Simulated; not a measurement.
{"formula": "Ba2MnTeO6", "space_group": "Fm-3m", "property": "dielectric response", "method": {"name": "r²SCAN+U (U = 1.7 eV on Mn) finite displacements for the vibrations and the Born charges, by forces and Berry phases, and HSE06 perturbation theory for the electronic permittivity, at 0 K, in its magnetic order and averaged over that order's domains", "program": "dft", "known_error": "In our tests of this method on magnetic insulators in which HSE06 gave a value, most of them with a U, the electronic permittivity was typically 5% from the measured one (12 crystals, whose mean errors reached 10%), and the static one typically 7% (15, many measured at room temperature, whose mean errors reached 21%)."}, "notes": ["Perturbation theory here doesn't take r²SCAN with spin, so the electronic permittivity is HSE06's, on the same structure.", "The indices and the reflectance, at normal incidence, hold well below the gap and above the vibrations, and the polarisability is by Clausius and Mossotti's relation.", "Tensors have x along a and y in the plane of a and b, and a Born tensor is that of the atom at its site's listed position, with a row for each direction of the field.", "The listed frequencies are harmonic, at Γ and transverse, with each degenerate set given once. Stability away from Γ wasn't calculated.", "The values leave out spin–orbit coupling.", "The remaining notes are on the crystal's structure and ground state.", "In our tests on oxides of divalent Mn or Ni, the gap in r²SCAN with a U was mostly too narrow, by up to 1.8 eV.", "r²SCAN+U can choose the wrong magnetic order, or give one to a crystal that really has none."], "values": {"static_permittivity": 16.7, "electronic_permittivity": 4.06, "ionic_permittivity": 12.7, "refractive_index": 2.01, "principal_refractive_indices": [2.014, 2.014, 2.014], "birefringence": 0.0, "reflectance_below_the_gap": 0.113, "electronic_polarisability_Å3_per_formula_unit": 16.8, "static_permittivity_tensor": [[16.7, 0, 0], [0, 16.7, 0], [0, 0, 16.7]], "electronic_permittivity_tensor": [[4.06, 0, 0], [0, 4.06, 0], [0, 0, 4.06]], "born_charges_e": [{"site": "Ba", "mean": 2.76}, {"site": "Mn", "mean": 2.81}, {"site": "Te", "mean": 4.92}, {"site": "O", "mean": -2.21, "tensor": [[-2.88, 0, 0], [0, -1.87, 0], [0, 0, -1.87]]}], "infrared_active_frequencies_cm-1": [136, 203, 358, 596], "permittivity_that_each_adds": [5.01, 4.84, 2.01, 0.79], "other_optical_frequencies_cm-1": [112, 118, 267, 388, 520, 663], "highest_polar_longitudinal_frequency_cm-1": 681}, "structure": {"cell": {"a": 8.233}, "sites": [["Ba", "8c", 0.25, 0.25, 0.25], ["Mn", "4a", 0, 0, 0], ["Te", "4b", 0.5, 0.5, 0.5], ["O", "24e", 0.264, 0, 0]], "relaxed_in": "r²SCAN+U (U = 1.7 eV on Mn)", "starting_structure": "a measured one from the Crystallography Open Database"}, "ground_state": {"method": "r²SCAN+U", "program": "dft", "energy_above_hull_meV_per_atom": 0, "magnetic_order": "antiferromagnetic"}, "notes_on_the_results": {"notes": ["Of the 12.7 that the ions add to the mean permittivity, 5.01 comes from the vibration at 136 cm⁻¹ (kinetic energy 50% Ba, 24% Te and 19% O), 4.84 from that at 203 cm⁻¹ (79% Mn and 17% O) and 2.01 from that at 358 cm⁻¹ (56% O and 41% Te). The polar vibrations' mean frequency, weighted by what each adds and taken over inverse squares, is 176 cm⁻¹.", "The lowest optical vibration's kinetic energy is 100% O, and the highest one's 100% O.", "The structure's symmetry forbids piezoelectricity.", "For comparison, the crystal was relaxed again and calculated wholly in PBEsol, with a U of 3.9 eV on Mn. Its volume there is 1.1% smaller. That gives a mean electronic permittivity of 4.79 and a static one of 19.2, with the lowest vibration at 78 cm⁻¹. That relaxation, and any run in PBEsol with phonons or Berry phases, count in this record's times, but not in its values."]}, "run_times": {"this_property": ["r²SCAN+U finite-difference Γ-point phonons with their ground state (20 atoms, 64 k-points, spin-polarised): 9.7 min on 16 vCPUs (AMD EPYC).", "r²SCAN+U single point with Berry-phase polarisation, 5 runs (20 atoms, 100 k-points, spin-polarised): 98 s to 2.2 min each on 4 vCPUs (AMD EPYC), summing to 10 min.", "r²SCAN+U single point with Berry-phase polarisation, 8 runs (20 atoms, 100 k-points, spin-polarised): 70 s to 1.9 min each on 16 vCPUs (AMD EPYC), summing to 11 min.", "HSE06 single point (20 atoms, 3×3×3 k-mesh, spin-polarised): 23 s on 16 vCPUs (AMD EPYC).", "HSE06 DFPT permittivity and Born charges with their ground state (20 atoms, 3×3×3 k-mesh, 144-point k-mesh for the field's response in a reduced basis, 2×2×2 k-mesh for the exact exchange in that response, spin-polarised): 46 min on 32 vCPUs (AMD EPYC).", "PBEsol+U single point, 2 runs (20 atoms, spin-polarised): 10 s (36 k-points) and 22 s (150 k-points) on 4 vCPUs (AMD EPYC).", "PBEsol+U relaxation (20 atoms, 36 k-points, spin-polarised, 5 steps): 17 s on 4 vCPUs (AMD EPYC).", "PBEsol+U single point with band energies, 2 runs (20 atoms, 150 k-points, spin-polarised): 13 s (bands at 20 k-points) and 19 s (bands at 65 k-points) on 16 vCPUs (AMD EPYC).", "PBEsol+U DFPT Γ-point phonons, permittivity and Born charges with their ground state (20 atoms, 96 k-points, 384-point k-mesh for the field's response in a reduced basis, spin-polarised): 16 min on 16 vCPUs (AMD EPYC).", "Together these used 35 vCPU-hours."]}}